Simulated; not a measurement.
{"formula": "Ba2GaSbO6", "space_group": "Fm-3m", "property": "Bader charges", "method": {"name": "r²SCAN, with Bader's analysis of the density", "program": "our DFT code", "known_error": "In our tests on over 100 crystals, our DFT code's and VASP's mean charges of an element differed by 0.01 e in the median, and by about 0.3 e at most, in perchlorates, where our DFT code's match a calculation with all the electrons."}, "notes": ["A Bader charge is not an oxidation state: in a salt it's usually smaller, and in an alloy it also counts how the atoms share the space.", "Our own script averages the atoms' charges, and gives any maximum of the density on a bond between two like atoms of a non-metal or metalloid to those atoms.", "The values leave out spin–orbit coupling.", "The remaining notes are on the crystal's structure and ground state.", "The gap in r²SCAN is typically 20 to 30% too narrow, by our tests."], "structure": {"cell": {"a": 8.059}, "sites": [["Ba", "8c", 0.25, 0.25, 0.25], ["Ga", "4a", 0, 0, 0], ["Sb", "4b", 0.5, 0.5, 0.5], ["O", "24e", 0.2513, 0, 0]], "relaxed_in": "r²SCAN", "starting_structure": "a calculated one from the Alexandria database"}, "values": {"mean_charges_e": {"Ba": 1.58, "Ga": 2.04, "Sb": 3.02, "O": -1.37}, "mean_basin_volumes_Å3": {"Ba": 20.4, "Ga": 7.2, "Sb": 8.8, "O": 12.3}}, "ground_state": {"method": "r²SCAN", "program": "our DFT code", "energy_above_hull_meV_per_atom": 0, "magnetic_order": "none"}, "run_times": {"this_property": ["Our DFT code, r²SCAN single point with Bader charges (10 atoms, 7×7×7 k-mesh): 10 s on 4 vCPUs (AMD EPYC)."]}}